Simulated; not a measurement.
{"material": "amorphous Ca₀.₇La₀.₃O₁.₁₅ on GaN", "family": "amorphous insulators on GaN and silicon carbide", "design": {"channel": "GaN", "host": "Ca", "guest": "La", "share": 0.3, "nitrogen": 0}, "what": "one cell of amorphous Ca₀.₇La₀.₃O₁.₁₅", "formula": "Ca33La14O54", "method": "Quenched from the melt with the learned potential PET-MAD, which also gave the vibrations, and relaxed with its cell in r²SCAN (our DFT code). The gap with vibrations is from one snapshot, so its difference from the gap at rest is noisy. A gap is at Γ. It passes over one filled level for every 20 anions, and up to as many empty ones that are spread over fewer than ten atoms. The optical permittivity is from r²SCAN in VASP.", "check_against_measurements": {"summary": "Barriers for holes were compared with 18 photoemission values from three groups, mostly of simple oxides on GaN. A change of insulator within one group's values was 0.63 eV off, against 1.03 eV for predicting no change, but among the metal oxides alone it was hardly better than predicting no change. Barriers for electrons failed the same check (1.6 eV off, no better than no change), and oxynitrides, the interface's own dipole and the other properties are unchecked.", "properties": {"barrier for holes": {"bar": "missed, with an error in a change of 0.63 eV, where 0.5 was allowed and predicting no change gives 1.03", "least_change_taken_as_resolved": "0.65 eV"}}, "failed": {"barrier for electrons": "an error in a change of 1.63 eV, against a bar of 0.50 and 1.60 for predicting no change"}}, "known_limit": "Against 12 measured cases on GaN and SiC, ten of this method's conduction edges were within about 0.8 eV, as often high as low. MgO's was about 3 eV too low, and that of an oxide of Al and Ti 1.5 eV too high. So a change in the barrier for electrons between insulators was no better than predicting none.", "caveats": ["By our own rule, a cell is partly crystallised if its cations' strongest Bragg peak is over half a perfect crystal's. Glassy ones have 0.15 to 0.4 of it, and some lie between.", "The hybrid's gaps of these glasses can miss those of real films by about 2 eV either way. Silica's is 9.9 eV against a measured 8.9 (Afanas'ev and Stesmans, 2000), and MgO's barriers on GaN are 2.3 eV for holes and 0.1 for electrons, against a measured 1.2 and 2.8 (Supardan and colleagues, 2019)."], "quench_ps": 14.7, "partly_crystallised": false, "density_g_cm3": 3.752, "optical_permittivity_zz": 3.435, "gap_ev": {"r2scan": 2.856, "hse06": 3.755, "dielectric_dependent_pbe0": 4.814, "dielectric_dependent_pbe0_with_vibrations": 4.676}, "cations": {"Ca": {"anions_around": 4.879, "median_bond_angstrom": 2.324}, "La": {"anions_around": 5.714, "median_bond_angstrom": 2.42}}, "largest_force_left_ev_angstrom": 0.046, "structure_from_learned_potential": {"lattice_angstrom": [[12.223, 0.0, 0.0], [0.0, 12.223, 0.0], [0.0, 0.0, 12.223]], "sites_fractional": [["O", 0.3757, 0.9962, 0.519], ["Ca", 0.9448, 0.2772, 0.6107], ["Ca", 0.9643, 0.9624, 0.1395], ["Ca", 0.9389, 0.4421, 0.9359], ["La", 0.2246, 0.957, 0.3795], ["O", 0.143, 0.4741, 0.49], ["La", 0.9422, 0.6884, 0.1626], ["Ca", 0.4941, 0.7909, 0.2504], ["Ca", 0.2987, 0.0528, 0.8625], ["Ca", 0.9883, 0.7963, 0.4051], ["O", 0.9015, 0.4573, 0.6096], ["O", 0.6216, 0.5663, 0.6326], ["Ca", 0.5623, 0.1076, 0.9215], ["Ca", 0.4603, 0.3006, 0.741], ["O", 0.954, 0.4899, 0.2492], ["O", 0.3447, 0.4382, 0.7438], ["O", 0.4971, 0.8149, 0.6997], ["O", 0.939, 0.2717, 0.4208], ["Ca", 0.235, 0.8036, 0.6817], ["O", 0.8305, 0.7255, 0.3216], ["Ca", 0.4351, 0.038, 0.1354], ["Ca", 0.6261, 0.3345, 0.0265], ["O", 0.8696, 0.8349, 0.7746], ["O", 0.7823, 0.2989, 0.1448], ["O", 0.747, 0.2597, 0.6187], ["La", 0.7167, 0.6363, 0.4708], ["O", 0.0614, 0.3471, 0.0501], ["La", 0.9865, 0.9146, 0.6413], ["O", 0.5371, 0.1827, 0.0888], ["Ca", 0.42, 0.5588, 0.1027], ["O", 0.8128, 0.539, 0.8269], ["O", 0.6578, 0.0091, 0.7739], ["Ca", 0.7326, 0.8847, 0.3573], ["O", 0.4002, 0.134, 0.7378], ["La", 0.0581, 0.1459, 0.8196], ["O", 0.9156, 0.096, 0.6836], ["O", 0.2153, 0.1902, 0.9383], ["Ca", 0.205, 0.3742, 0.9124], ["La", 0.7628, 0.1693, 0.7898], ["La", 0.445, 0.6066, 0.7051], ["O", 0.4323, 0.9848, 0.9591], ["La", 0.9456, 0.6252, 0.7223], ["Ca", 0.1747, 0.4371, 0.6676], ["O", 0.3346, 0.7077, 0.8264], ["La", 0.2483, 0.6308, 0.4173], ["O", 0.8252, 0.003, 0.25], ["Ca", 0.1353, 0.2876, 0.4379], ["O", 0.156, 0.3249, 0.2629], ["O", 0.7499, 0.4806, 0.3816], ["Ca", 0.4604, 0.8163, 0.5081], ["O", 0.6714, 0.1562, 0.3901], ["O", 0.3425, 0.679, 0.5753], ["Ca", 0.2303, 0.7588, 0.1806], ["O", 0.5613, 0.9669, 0.2509], ["O", 0.287, 0.0641, 0.2262], ["O", 0.908, 0.2666, 0.8622], ["O", 0.0029, 0.1411, 0.1847], ["O", 0.8566, 0.5616, 0.0593], ["O", 0.6088, 0.2872, 0.8455], ["Ca", 0.7498, 0.3112, 0.4406], ["O", 0.0888, 0.6553, 0.3189], ["O", 0.5899, 0.746, 0.3965], ["O", 0.6183, 0.9545, 0.5243], ["La", 0.9627, 0.5246, 0.4331], ["O", 0.131, 0.2589, 0.6566], ["Ca", 0.1888, 0.6324, 0.9044], ["Ca", 0.5032, 0.9977, 0.6668], ["Ca", 0.8999, 0.1873, 0.0306], ["Ca", 0.019, 0.8387, 0.9171], ["O", 0.6035, 0.5091, 0.0739], ["Ca", 0.683, 0.8264, 0.7199], ["La", 0.1758, 0.1874, 0.1341], ["O", 0.269, 0.4968, 0.0213], ["Ca", 0.9551, 0.3126, 0.2341], ["O", 0.1348, 0.106, 0.4569], ["Ca", 0.7772, 0.9159, 0.9296], ["O", 0.8835, 0.8241, 0.0426], ["O", 0.7419, 0.0958, 0.9873], ["Ca", 0.5183, 0.0551, 0.4079], ["La", 0.6945, 0.1205, 0.197], ["O", 0.9951, 0.0295, 0.9563], ["Ca", 0.7552, 0.0701, 0.5435], ["O", 0.0847, 0.4939, 0.8224], ["La", 0.4655, 0.8054, 0.9195], ["O", 0.3378, 0.7994, 0.3441], ["O", 0.1289, 0.8398, 0.527], ["O", 0.6489, 0.779, 0.8989], ["O", 0.1081, 0.717, 0.0491], ["Ca", 0.2443, 0.1049, 0.6103], ["O", 0.9048, 0.6862, 0.5457], ["O", 0.0772, 0.8954, 0.2684], ["O", 0.1664, 0.9936, 0.7406], ["Ca", 0.7199, 0.62, 0.9615], ["Ca", 0.7612, 0.4828, 0.1951], ["Ca", 0.736, 0.4378, 0.7], ["O", 0.8824, 0.9493, 0.4811], ["O", 0.0909, 0.7431, 0.7756], ["La", 0.1463, 0.4895, 0.1737], ["O", 0.4088, 0.7465, 0.0933], ["O", 0.3035, 0.5771, 0.2445], ["Ca", 0.9658, 0.076, 0.3651]]}, "structure_after_r2scan": {"lattice_angstrom": [[12.036, -0.068, 0.007], [-0.068, 12.407, 0.215], [0.007, 0.215, 12.249]], "sites_fractional": [["O", 0.3738, 0.9934, 0.5208], ["Ca", 0.9416, 0.2787, 0.6093], ["Ca", 0.9583, 0.9659, 0.1402], ["Ca", 0.94, 0.4409, 0.9353], ["La", 0.2232, 0.9538, 0.3801], ["O", 0.144, 0.4719, 0.4859], ["La", 0.9437, 0.6902, 0.1642], ["Ca", 0.501, 0.7909, 0.2535], ["Ca", 0.2992, 0.0607, 0.8628], ["Ca", 0.9841, 0.7946, 0.4131], ["O", 0.9033, 0.4564, 0.6095], ["O", 0.6125, 0.547, 0.6315], ["Ca", 0.5622, 0.1089, 0.9231], ["Ca", 0.4643, 0.3024, 0.7339], ["O", 0.9572, 0.4865, 0.2482], ["O", 0.3431, 0.4337, 0.7464], ["O", 0.4948, 0.8171, 0.7014], ["O", 0.9361, 0.2751, 0.421], ["Ca", 0.2382, 0.8024, 0.683], ["O", 0.8293, 0.7238, 0.3217], ["Ca", 0.4336, 0.0306, 0.1343], ["Ca", 0.623, 0.3336, 0.0225], ["O", 0.8697, 0.8414, 0.7774], ["O", 0.782, 0.301, 0.1368], ["O", 0.7422, 0.2582, 0.6171], ["La", 0.7123, 0.6267, 0.4703], ["O", 0.0627, 0.3495, 0.0508], ["La", 0.9893, 0.921, 0.645], ["O", 0.5329, 0.1799, 0.0879], ["Ca", 0.426, 0.5608, 0.102], ["O", 0.8127, 0.5379, 0.8251], ["O", 0.6545, 0.0075, 0.7803], ["Ca", 0.7329, 0.8838, 0.3654], ["O", 0.4017, 0.1375, 0.7316], ["La", 0.0599, 0.15, 0.8172], ["O", 0.9145, 0.0996, 0.6822], ["O", 0.2169, 0.1964, 0.9367], ["Ca", 0.2133, 0.3795, 0.9116], ["La", 0.7628, 0.1658, 0.7879], ["La", 0.4431, 0.6016, 0.7105], ["O", 0.4302, 0.9844, 0.9581], ["La", 0.9463, 0.6261, 0.7203], ["Ca", 0.1722, 0.4338, 0.6655], ["O", 0.3376, 0.7005, 0.8324], ["La", 0.2526, 0.6283, 0.4167], ["O", 0.8193, 0.0025, 0.2529], ["Ca", 0.1325, 0.2843, 0.4386], ["O", 0.1608, 0.3202, 0.2629], ["O", 0.7434, 0.4786, 0.3746], ["Ca", 0.4599, 0.8181, 0.5125], ["O", 0.6667, 0.1606, 0.3873], ["O", 0.3391, 0.6775, 0.5793], ["Ca", 0.2448, 0.7512, 0.1771], ["O", 0.56, 0.9667, 0.2562], ["O", 0.2818, 0.0565, 0.2194], ["O", 0.909, 0.2702, 0.8553], ["O", 0.9984, 0.143, 0.1817], ["O", 0.8633, 0.5653, 0.0563], ["O", 0.6106, 0.2861, 0.8434], ["Ca", 0.7441, 0.3122, 0.4393], ["O", 0.0895, 0.6612, 0.3237], ["O", 0.59, 0.7475, 0.4061], ["O", 0.6191, 0.9573, 0.5277], ["La", 0.9623, 0.5224, 0.4304], ["O", 0.1324, 0.2585, 0.6485], ["Ca", 0.1849, 0.6333, 0.9071], ["Ca", 0.5019, 0.9994, 0.6678], ["Ca", 0.8998, 0.1908, 0.0266], ["Ca", 0.0219, 0.8437, 0.9174], ["O", 0.6062, 0.5065, 0.0674], ["Ca", 0.6854, 0.8356, 0.7185], ["La", 0.1762, 0.1882, 0.1333], ["O", 0.2714, 0.5001, 0.0229], ["Ca", 0.9542, 0.3102, 0.2329], ["O", 0.1376, 0.1039, 0.4546], ["Ca", 0.7764, 0.917, 0.931], ["O", 0.8864, 0.8274, 0.0454], ["O", 0.7414, 0.0937, 0.9906], ["Ca", 0.5168, 0.0541, 0.4076], ["La", 0.6931, 0.1219, 0.1965], ["O", 0.994, 0.0334, 0.9542], ["Ca", 0.7581, 0.0744, 0.5386], ["O", 0.0869, 0.4951, 0.8207], ["La", 0.4668, 0.8083, 0.9158], ["O", 0.339, 0.799, 0.3422], ["O", 0.1277, 0.8414, 0.533], ["O", 0.6507, 0.7778, 0.8974], ["O", 0.1135, 0.7222, 0.0516], ["Ca", 0.2453, 0.104, 0.6073], ["O", 0.8948, 0.6823, 0.5469], ["O", 0.0591, 0.9133, 0.2857], ["O", 0.1664, 0.9968, 0.7436], ["Ca", 0.7232, 0.6198, 0.957], ["Ca", 0.7626, 0.4795, 0.1894], ["Ca", 0.7365, 0.4309, 0.7052], ["O", 0.8803, 0.948, 0.4859], ["O", 0.0905, 0.7448, 0.7792], ["La", 0.1498, 0.4845, 0.1744], ["O", 0.4195, 0.7458, 0.0949], ["O", 0.3086, 0.5774, 0.2446], ["Ca", 0.9694, 0.0667, 0.3615]]}, "run_times": ["r²SCAN and HSE06 on the channel's crystal in our DFT code (4 atoms): 11 s on 16 vCPUs (Intel Xeon).", "melt, quench and vibrations of the glass with PET-MAD, 6 runs (101 atoms): 1,682 to 1,901 s each on 4 vCPUs (AMD EPYC).", "r²SCAN relaxation of the glass in our DFT code, 6 runs (101 atoms): 127 to 411 s each on 16 vCPUs (AMD EPYC, Intel Xeon).", "levels of the glass in our DFT code, once with HSE06 and twice with dielectric-dependent PBE0, 6 runs (101 atoms): 355 to 409 s each on 16 vCPUs (AMD EPYC).", "melt and quench of the insulator on the channel with PET-MAD, 10 runs (291 atoms): 1,106 to 3,880 s each on 16 vCPUs (AMD EPYC).", "r²SCAN relaxation of the stack in our DFT code, 10 runs (381 atoms): 609 to 1,574 s each on 16 vCPUs (AMD EPYC, Intel Xeon)."]}